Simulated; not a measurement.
{"formula": "YbAl2S4", "space_group": "Cccm", "property": "lattice thermal conductivity", "of": {"temperature_K": 300}, "method": {"name": "the phonons' Boltzmann equation with three-phonon, four-phonon and isotope scattering, and wave-like tunnelling between branches, on forces from r²SCAN", "program": "The DFT code, phono3py 4.13 and FourPhonon 1.3, with our own scripts for the force constants", "known_error": "In our test of r²SCAN near 300 K on 44 crystals that are bonded in three dimensions, it lay typically 13% above single crystals' measured values and 50% above polycrystals', and one in ten was off by a factor of 2."}, "notes": ["The crystal is taken as perfectly ordered, and any mixing of its elements on one kind of site, as in a solid solution, would usually lower the conductivity, and greatly if their masses differ widely.", "The conductivity is a mean over directions, for the perfect lattice as it is at 0 K, whether or not that survives to this temperature.", "The force constants were fitted to the forces in 100 randomly displaced supercells, with Born charges found by perturbation theory with r²SCAN.", "The strongest bonds set the cubic forces' share, which says little of a loosely held atom.", "The carriers' medians are weighted by the heat that each mode carries, and that of the free path needn't be the product of the other two. These medians follow whichever modes still carry the heat, so more scattering can raise them.", "The carriers' speed along a direction is only its part that way, and the figures that name no direction are of the mean.", "Branches are counted from the lowest at each wavevector.", "The phonons' mesh has 550 wavevectors, and a listed mode's share of the heat is that of all its equivalent wavevectors together. The modes nearest Γ also stand for the longer waves that the mesh misses, so their shares, and those of the lowest frequencies, depend on the mesh.", "Tunnelling between branches is in the conductivity, and is left out of the shares of the heat and of the medians.", "An element's sites are numbered in the order in which the structure lists them.", "Wavevectors q are in the reciprocal axes of the conventional cell.", "The values leave out spin–orbit coupling.", "The remaining notes are on the crystal's structure and ground state.", "r²SCAN binds trivalent Yb too weakly, by about 0.6 eV for each Yb atom beyond its usual error, and divalent YbCl₂ by 0.4, in our tests against measurement.", "r²SCAN puts ytterbium's filled 4f states too high, so the real gap may be much wider than r²SCAN's.", "With spin–orbit coupling a gap in r²SCAN is usually too narrow, so it needn't be nearer the real one than the gap without."], "structure": {"cell": {"a": 5.947, "b": 10.077, "c": 10.096}, "sites": [["Yb", "4a", 0, 0, 0.25], ["Al", "8l", 0.0013, 0.2633, 0], ["S", "8k", 0.25, 0.25, 0.1689], ["S", "8l", 0.2298, 0.918, 0]], "relaxed_in": "r²SCAN", "starting_structure": "a guess, made by putting other elements into another crystal's structure, and relaxing or resizing it with learned potentials"}, "values": {"conductivity_W_per_m_K": 2.9, "conductivity_by_axis_W_per_m_K": {"a": 5.6, "b": 1.6, "c": 1.6}, "isotopically_pure_conductivity_W_per_m_K": 2.9, "conductivity_in_100_nm_grains_W_per_m_K": 2.3, "conductivity_by_axis_within_one_100_nm_grain_W_per_m_K": {"a": 4.6, "b": 1.2, "c": 1.1}, "frequency_below_which_heat_is_carried_in_100_nm_grains_cm-1": {"50%": 137, "90%": 321}, "percent_of_heat_by_the_lowest_three_branches_in_100_nm_grains": 28, "lattice_thermal_diffusivity_mm2_per_s": 1.8, "isochoric_heat_capacity_MJ_per_m3_K": 1.66, "heat_carriers": {"median_free_path_nm": 10, "median_speed_km_per_s": 2.5, "median_lifetime_ps": 3.6, "percent_of_heat_capacity_that_carries_half_the_heat": 2.5}, "heat_carriers_along_the_best_direction": {"median_speed_km_per_s": 2.6, "median_lifetime_ps": 2.8, "percent_of_heat_capacity_that_carries_half_the_heat": 2.7}, "heat_carriers_along_the_worst_direction": {"median_speed_km_per_s": 1.7, "median_lifetime_ps": 14, "percent_of_heat_capacity_that_carries_half_the_heat": 0.24}, "frequency_below_which_heat_is_carried_cm-1": {"50%": 110, "90%": 279}, "percent_of_heat_by_frequency_cm-1": {"0 to 50": 39, "50 to 100": 8, "100 to 150": 15, "150 to 200": 13, "200 to 250": 8, "250 to 300": 9, "300 to 350": 3, "350 to 400": 1, "400 to 450": 2, "over 450": 3}, "percent_of_heat_by_branch": {"1": 12, "2": 15, "3": 13, "4": 2, "5": 2, "6": 1, "7 to 42": 55}, "modes_that_carry_the_most_heat": [{"branch": 3, "at": "q = (1/11, 0, 0)", "equivalent_wavevectors": 2, "frequency_cm-1": 30, "speed_km_per_s": 5.0, "lifetime_ps": 39, "percent_of_heat": 2.5}, {"branch": 3, "at": "q = (0, 0, 1/5)", "equivalent_wavevectors": 2, "frequency_cm-1": 29, "speed_km_per_s": 4.2, "lifetime_ps": 32, "percent_of_heat": 2.1}, {"branch": 1, "at": "q = (1/11, 0, 0)", "equivalent_wavevectors": 2, "frequency_cm-1": 14, "speed_km_per_s": 2.6, "lifetime_ps": 120, "percent_of_heat": 2.1}, {"branch": 2, "at": "q = (1/11, 0, 1/5)", "equivalent_wavevectors": 4, "frequency_cm-1": 25, "speed_km_per_s": 2.8, "lifetime_ps": 43, "percent_of_heat": 2.0}, {"branch": 3, "at": "q = (0, 1/5, 0)", "equivalent_wavevectors": 2, "frequency_cm-1": 28, "speed_km_per_s": 4.0, "lifetime_ps": 29, "percent_of_heat": 1.8}, {"branch": 2, "at": "q = (0, 0, 1/5)", "equivalent_wavevectors": 2, "frequency_cm-1": 18, "speed_km_per_s": 2.5, "lifetime_ps": 69, "percent_of_heat": 1.7}, {"branch": 2, "at": "q = (1/11, 1/5, 0)", "equivalent_wavevectors": 4, "frequency_cm-1": 25, "speed_km_per_s": 2.7, "lifetime_ps": 38, "percent_of_heat": 1.6}, {"branch": 3, "at": "q = (1/11, 1/5, 0)", "equivalent_wavevectors": 4, "frequency_cm-1": 38, "speed_km_per_s": 4.0, "lifetime_ps": 17, "percent_of_heat": 1.6}], "heat_capacity_weighted_anharmonic_linewidth_percent_of_frequency": 2.3, "cubic_forces_at_classical_thermal_displacements_percent_of_harmonic": 16, "four_phonon_percent_of_heat_carrying_phonons_scattering": 10, "tunnelling_percent_of_conductivity": 6}, "ground_state": {"method": "r²SCAN", "program": "dft", "energy_above_hull_meV_per_atom": 1, "magnetic_order": "none"}, "notes_on_the_results": {"notes": ["The conductivity would be 12% higher without four-phonon scattering, and unchanged in the relaxation-time approximation.", "Our own correction for the longest sound waves, which phono3py's mesh samples poorly, gives 9% of the conductivity.", "The grains' walls are taken to scatter every phonon. The conductivity in grains includes 0.17 W/(m K) of tunnelling, which was calculated again with the walls' scattering added to the modes' widths. The values by axis within one grain include tunnelling.", "Tunnelling isn't calculated again for the mean values without four-phonon scattering and with one isotope of each element, but is held at 0.17 W/(m K).", "By the fitted force constants, the lowest optical mode at Γ is 47 cm⁻¹, moving the atoms mostly along a, with 99% of its kinetic energy on Yb; and the lowest mode of the waves that double the cell, at q = (0, 0, 1/2), is 33 cm⁻¹, moving the atoms mostly along b, with 56% of its kinetic energy on Yb, 32% on S (16% on S1 and 16% on S2) and 13% on Al. Under 40 cm⁻¹ the fit can be off by tens of cm⁻¹, and can hide a weak instability. A mode can be low because its atoms are heavy, so these shares needn't show which atom is held most loosely.", "A separate calculation of its harmonic spectrum, by frozen waves, found no imaginary mode at its own wavevectors."]}, "run_times": {"this_property": ["Drawing of randomly displaced supercells: 1 s on 4 vCPUs (AMD EPYC).", "r²SCAN single point, 104 runs: from 9 s (56 atoms, 6 k-points) to 73 s (70 atoms, 12 k-points) on 16 vCPUs (Intel Xeon), summing to 38 min.", "r²SCAN DFPT permittivity and Born charges with their ground state (14 atoms, 81 k-points, 160-point k-mesh for the field's response in a reduced basis, 448-point k-mesh for the sum of the electric susceptibility): 3.5 min on 16 vCPUs (Intel Xeon).", "phono3py and FourPhonon, phonon Boltzmann transport with three-phonon scattering and randomly sampled four-phonon processes, after a fit of force constants to given forces (14 atoms, 550 three-phonon q-points): 4.1 min on 16 vCPUs (AMD EPYC).", "Together these used 12 vCPU-hours."]}}